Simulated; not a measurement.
{"formula": "KYbP3O9", "space_group": "P-6c2", "property": "band gap", "method": {"name": "HSE06, without phonons or spin–orbit coupling, but for the values that name the coupling", "program": "dft", "known_error": "In our tests on two compounds of divalent ytterbium, HSE06's gap without spin–orbit coupling was 0.3 and 0.85 eV narrower than the measured one."}, "notes": ["The change that spin–orbit coupling makes to the gap is from HSE06 made self-consistent with it.", "HSE06 puts ytterbium's filled 4f levels too high, so a gap that starts from them is too narrow, and far too narrow with the coupling.", "The remaining notes are on the crystal's structure and ground state.", "r²SCAN binds trivalent Yb too weakly, by about 0.6 eV for each Yb atom beyond its usual error, and divalent YbCl₂ by 0.4, in our tests against measurement."], "caution": "The crystal's structure or ground state is in some doubt; see the notes after the results.", "values": {"band_gap_eV": 1.94, "gap_type": "direct", "valence_top_at": "Γ", "conduction_bottom_at": "Γ", "least_direct_gap_eV": 1.94, "band_gap_with_spin_orbit_eV": 1.3, "least_direct_gap_with_spin_orbit_eV": 1.3}, "structure": {"cell": {"a": 6.846, "c": 10.436}, "sites": [["K", "2a", 0, 0, 0], ["Yb", "2c", "1/3", "2/3", 0], ["P", "6k", 0.4347, 0.0661, 0.25], ["O", "6k", 0.4418, 0.3036, 0.25], ["O", "12l", 0.0516, 0.3815, 0.1275]], "relaxed_in": "r²SCAN", "starting_structure": "a guess, made by putting other elements into another crystal's structure, and relaxing or resizing it with learned potentials"}, "ground_state": {"method": "r²SCAN", "program": "dft", "energy_above_hull_meV_per_atom": 60, "band_gap_eV": 0.0, "band_gap_with_spin_orbit_eV": 0.0, "magnetic_order": "none"}, "notes_on_the_results": {"notes": ["The valence bands are as high at K, to within 0.01 eV.", "The structure was relaxed as a metal's, since r²SCAN leaves it no gap.", "The remaining notes are on the crystal's structure and ground state.", "r²SCAN puts ytterbium's filled 4f states too high, which often closes a gap. In that functional the crystal's electrons nearly fill whole bands, so the real one may well be a semiconductor."]}, "run_times": {"this_property": ["HSE06 single point with band energies, 2 runs (28 atoms): 1.8 min (18 k-points, bands at 2 k-points) and 3.1 min (48 k-points, bands at 4 k-points) on 16 vCPUs.", "r²SCAN+SOC single point with band energies (28 atoms, 100 k-points, with a search for the band edges over many further k-points): 41 s on 16 vCPUs (Intel Xeon).", "HSE06+SOC single point with band energies (28 atoms, 48 k-points, bands at 1 k-point): 30 min on 16 vCPUs (Intel Xeon).", "Together these used 9.5 vCPU-hours."]}}